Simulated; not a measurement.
{"material": "amorphous Zr₈₉La₁₁ oxide", "family": "amorphous high-κ oxides", "design": {"base": "Zr", "second": "La", "second_percent": 11, "third": null, "third_percent": 0, "fourth": null, "fourth_percent": 0, "nitrogen": 0}, "nominal_atomic_percent": {"La": 3.74, "O": 66.04, "Zr": 30.22}, "method": "One cell of this glass, which learned potentials quenched from the melt and DFT then relaxed. One cell's values scatter about the glass's. Springs kept the hot anions from pairing. So fast a quench leaves more disorder than a real glass has, and the composition may really crystallise or unmix. VASP then calculated the cells in r²SCAN+rVV10 at one k-point, without spin. A cell counts as relaxed if no force is over 0.15 eV/Å. A learned potential proposes how the ions follow a strain or a field, and directions in which it slides are pinned. That can leave one cell's modulus a fifth too high. The moduli are Voigt's averages, an upper bound. Neighbours are counted within 1.32 times the cation's usual distance to its three nearest anions, and their means are over the cations. The mean bond length averages each kind of bond's median. The formation energy is from the elements' crystals and molecules, whose runs had their own cutoff and k-meshes, with no correction. The electrons' responses are plain r²SCAN's. The spectrum is of independent electrons on a finer mesh, with the empty bands raised by HSE06's shift. Tauc's line is fitted where α is 30,000 to 200,000 per cm, and no gap is given where it ends well below the cells' lowest transitions. The index is at 633 nm, from ε∞ in a finite field, with that spectrum's dispersion.", "check_against_measurements": {"summary": "Against measurements on dense films and bulk glasses of oxides and oxynitrides, this method's mean error, and its root-mean-square error in a change, were: density 1% low and 5% (45 cases); Young's modulus 18% low and 21% (29 cases); index 1% high and 3% (34 cases); dielectric constant κ 3% low and 37% (76 cases); Tauc gap 13% low and 23% (31 cases, and 1 with no value). Over amorphous materials of all sorts, they were 1% high and 2% for 50 bond lengths, and 1% high and 13% for 53 coordination numbers. No formation energy or thermal conductivity was compared.", "properties": {"density": {"bar": "met", "least_change_taken_as_resolved": "12%"}, "Young's modulus": {"bar": "missed, with an error in a change of 21% (23% among films), against a bar of 11% and 64% for predicting no change", "least_change_taken_as_resolved": "26%"}, "refractive index": {"bar": "missed, with an error in a change of 4.1% among films, against a bar of 3.5% and 19% for predicting no change", "least_change_taken_as_resolved": "7%"}, "dielectric constant κ": {"bar": "missed, with an error in a change of 37% (45% among films), against a bar of 15% and 90% for predicting no change", "least_change_taken_as_resolved": "57%"}, "Tauc gap": {"bar": "missed, with an error in a change of 23%, against a bar of 9% and 39% for predicting no change", "least_change_taken_as_resolved": "26%"}, "mean bond length": {"bar": "missed, with an error in a change of 2.7% among films, against a bar of 2% and 22% for predicting no change", "least_change_taken_as_resolved": "4%"}, "mean coordination number": {"bar": "missed, with an error in a change of 13% (15% among films), against a bar of 10% and 69% for predicting no change", "least_change_taken_as_resolved": "17%"}}}, "known_limit": "In the comparison with measurements, five of nine films with much La or Zr had a calculated κ of 1.6 to 1.8 times the measured one, though two of LaLuO₃ had a third too little. So a rise in κ that comes from adding either may not be real.", "atoms_in_the_cell": {"La": 4, "O": 66, "Zr": 30}, "density_g_per_cm3": 5.694, "youngs_modulus_gpa": 100.743, "mean_coordination": 6.765, "mean_bond_length_angstrom": 2.208, "formation_energy_ev_per_atom": -3.683, "static_dielectric_constant": 24.386, "refractive_index": 2.195, "tauc_gap_ev": 5.022, "bulk_modulus_gpa": 123.832, "shear_modulus_gpa": 36.918, "electronic_dielectric_constant": 4.653, "hse06_gap_between_levels_at_gamma_ev": 4.948, "failures": [], "structure_from_the_learned_potential": {"cubic_cell_side_angstrom": 10.838, "positions_angstrom": {"La": [[1.811, 6.506, 9.739], [7.884, 8.118, 5.014], [8.792, 0.742, 6.447], [5.767, 2.875, 3.866]], "O": [[0.95, 5.035, 6.347], [7.977, 1.368, 3.929], [0.294, 8.716, 1.639], [10.262, 7.755, 9.877], [4.984, 6.288, 7.375], [1.662, 7.815, 7.383], [7.267, 0.944, 8.263], [1.854, 9.445, 9.479], [7.725, 3.529, 7.164], [1.485, 2.54, 7.113], [4.225, 8.516, 3.178], [3.181, 0.145, 0.215], [8.242, 4.064, 3.558], [1.842, 10.303, 2.651], [6.623, 9.712, 3.227], [2.753, 1.775, 5.023], [5.385, 10.069, 8.863], [5.332, 8.087, 5.464], [9.979, 3.237, 1.818], [1.06, 8.661, 4.451], [5.452, 2.672, 8.595], [0.315, 10.783, 7.102], [6.524, 6.908, 3.335], [9.754, 3.089, 5.664], [8.819, 9.619, 8.296], [3.699, 6.193, 2.485], [6.613, 4.896, 9.005], [3.938, 4.447, 4.538], [3.594, 4.086, 7.244], [3.933, 5.293, 10.079], [3.523, 2.813, 2.313], [5.871, 4.507, 1.84], [3.595, 10.041, 6.182], [9.307, 9.894, 5.076], [6.337, 10.651, 5.882], [1.429, 4.09, 9.206], [5.421, 2.386, 6.069], [3.354, 1.114, 8.1], [7.903, 9.234, 0.698], [2.587, 8.284, 0.738], [7.092, 7.872, 9.191], [5.623, 10.269, 0.725], [9.006, 8.46, 2.922], [9.814, 5.854, 1.562], [10.558, 10.764, 10.177], [8.218, 3.562, 0.053], [10.084, 7.873, 6.981], [2.971, 6.881, 5.309], [1.153, 6.343, 3.46], [7.549, 6.655, 0.891], [1.09, 3.396, 3.704], [9.589, 0.539, 2.062], [4.251, 0.6, 3.169], [4.012, 2.781, 10.737], [3.806, 7.778, 8.927], [1.017, 1.471, 1.111], [6.325, 4.899, 5.184], [1.85, 5.078, 0.9], [9.667, 6.235, 4.915], [6.407, 1.828, 1.782], [9.677, 2.403, 8.971], [9.805, 5.339, 8.465], [0.287, 0.925, 4.22], [8.02, 0.901, 10.746], [7.775, 6.374, 6.732], [5.11, 7.688, 0.261]], "Zr": [[8.775, 7.05, 8.29], [4.579, 1.265, 1.154], [4.038, 9.288, 10.316], [7.934, 4.759, 1.599], [10.789, 3.75, 7.856], [6.304, 8.151, 1.777], [9.408, 7.775, 1.031], [2.077, 0.663, 6.572], [5.673, 4.312, 7.07], [7.579, 0.233, 1.988], [7.35, 10.036, 9.587], [4.953, 9.972, 4.475], [2.346, 3.81, 5.51], [2.074, 1.455, 3.076], [5.37, 0.844, 7.409], [3.938, 4.575, 1.179], [8.442, 4.775, 5.519], [9.921, 1.743, 0.194], [7.503, 2.925, 9.123], [1.281, 10.251, 0.526], [2.318, 7.945, 2.726], [10.552, 9.823, 3.492], [9.703, 2.344, 3.651], [0.566, 4.843, 2.315], [0.114, 9.281, 8.429], [3.189, 3.043, 8.887], [5.516, 6.528, 9.371], [0.666, 6.977, 5.62], [3.721, 7.934, 6.851], [4.76, 6.345, 4.237]]}}, "structure_relaxed_by_dft": {"cubic_cell_side_angstrom": 10.824, "positions_angstrom": {"La": [[1.789, 6.488, 9.722], [7.86, 8.122, 5.019], [8.772, 0.753, 6.459], [5.772, 2.865, 3.865]], "O": [[0.954, 5.04, 6.351], [7.978, 1.359, 3.931], [0.299, 8.694, 1.663], [10.264, 7.723, 9.881], [4.974, 6.282, 7.357], [1.656, 7.838, 7.37], [7.232, 0.932, 8.271], [1.864, 9.461, 9.466], [7.704, 3.507, 7.14], [1.47, 2.536, 7.074], [4.235, 8.504, 3.159], [3.177, 0.141, 0.236], [8.239, 4.05, 3.555], [1.846, 10.28, 2.661], [6.607, 9.709, 3.211], [2.775, 1.79, 5.005], [5.348, 10.029, 8.82], [5.324, 8.09, 5.454], [9.965, 3.229, 1.818], [1.062, 8.65, 4.455], [5.428, 2.679, 8.585], [0.294, 10.79, 7.112], [6.53, 6.898, 3.33], [9.752, 3.088, 5.669], [8.809, 9.594, 8.317], [3.701, 6.187, 2.486], [6.609, 4.889, 8.987], [3.947, 4.438, 4.527], [3.587, 4.075, 7.223], [3.933, 5.252, 10.05], [3.535, 2.818, 2.305], [5.863, 4.517, 1.833], [3.598, 10.056, 6.162], [9.307, 9.878, 5.098], [6.343, 10.629, 5.871], [1.429, 4.081, 9.184], [5.417, 2.376, 6.06], [3.338, 1.122, 8.072], [7.896, 9.22, 0.696], [2.568, 8.269, 0.73], [7.07, 7.863, 9.179], [5.635, 10.26, 0.671], [8.981, 8.477, 2.92], [9.789, 5.854, 1.586], [10.552, 10.754, 10.17], [8.223, 3.571, 0.038], [10.066, 7.854, 6.981], [2.972, 6.876, 5.308], [1.165, 6.324, 3.473], [7.532, 6.649, 0.873], [1.083, 3.386, 3.701], [9.609, 0.532, 2.077], [4.239, 0.597, 3.146], [3.999, 2.764, 10.734], [3.779, 7.748, 8.915], [1.033, 1.476, 1.119], [6.326, 4.9, 5.169], [1.842, 5.098, 0.904], [9.654, 6.229, 4.898], [6.416, 1.825, 1.781], [9.66, 2.386, 8.939], [9.765, 5.314, 8.444], [0.311, 0.918, 4.247], [8.026, 0.895, 10.744], [7.754, 6.358, 6.733], [5.082, 7.668, 0.261]], "Zr": [[8.759, 7.041, 8.291], [4.589, 1.256, 1.147], [4.013, 9.272, 10.291], [7.918, 4.75, 1.594], [10.773, 3.736, 7.832], [6.286, 8.134, 1.771], [9.396, 7.768, 1.035], [2.052, 0.668, 6.533], [5.657, 4.311, 7.051], [7.596, 0.229, 1.987], [7.307, 10.017, 9.584], [4.953, 9.966, 4.464], [2.347, 3.81, 5.494], [2.091, 1.449, 3.059], [5.344, 0.83, 7.392], [3.927, 4.568, 1.181], [8.434, 4.774, 5.514], [9.915, 1.741, 0.183], [7.492, 2.934, 9.102], [1.283, 10.235, 0.54], [2.314, 7.935, 2.725], [10.538, 9.816, 3.506], [9.707, 2.337, 3.653], [0.557, 4.841, 2.321], [0.112, 9.282, 8.42], [3.198, 3.038, 8.887], [5.5, 6.514, 9.359], [0.662, 6.975, 5.619], [3.715, 7.943, 6.846], [4.763, 6.333, 4.235]]}}, "run_times": ["melt and quench on the learned potential PET-MAD-S 1.6 (with VASP's single points, to correct its pressure), 6 runs (98 to 103 atoms): 3,419 to 12,650 s each on 4 vCPUs (AMD EPYC, Intel Xeon).", "r²SCAN+rVV10 relaxation in VASP, 6 runs (98 to 103 atoms): 383 to 1,235 s each on 16 vCPUs (AMD EPYC, Intel Xeon).", "r²SCAN response to a field in VASP, 4 runs (100 to 103 atoms): 2,494 to 3,835 s each on 16 vCPUs (AMD EPYC, Intel Xeon).", "r²SCAN+rVV10 force constants in VASP, 4 runs (100 to 103 atoms): 770 to 981 s each on 16 vCPUs (AMD EPYC).", "r²SCAN+rVV10 elastic constants in VASP, 6 runs (98 to 103 atoms): 1,202 to 2,213 s each on 16 vCPUs (AMD EPYC, Intel Xeon).", "HSE06 levels in VASP, 4 runs (100 to 103 atoms): 290 to 616 s each on 16 vCPUs (AMD EPYC).", "r²SCAN optical spectrum in VASP, 4 runs (100 to 103 atoms): 798 to 991 s each on 16 vCPUs (AMD EPYC)."]}